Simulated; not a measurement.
{"formula": "Ba3PdAs", "space_group": "P2_1/c", "property": "Bader charges", "method": {"name": "r²SCAN+rVV10, with Bader's analysis of the density", "program": "our DFT code", "known_error": "In our tests on over 100 crystals, our DFT code's and VASP's mean charges of an element differed by 0.01 e in the median, and by about 0.3 e at most, in perchlorates, where our DFT code's match a calculation with all the electrons."}, "notes": ["Sites are numbered by element in the order of the structure's list, and are given only where an element's atoms differ by 0.05 e or more.", "A Bader charge is not an oxidation state: in a salt it's usually smaller, and in an alloy it also counts how the atoms share the space.", "Our own script averages the atoms' charges, and gives any maximum of the density on a bond between two like atoms of a non-metal or metalloid to those atoms.", "Electrons between the atoms, as in an electride, count as an atom's unless the density has a maximum there."], "caution": "The crystal's structure or ground state is in some doubt; see the notes after the results.", "structure": {"cell": {"a": 9.612, "b": 8.475, "c": 8.983, "beta": 98.77}, "sites": [["Ba", "4e", 0.07, 0.0026, 0.2097], ["Ba", "4e", 0.2896, 0.1304, 0.5939], ["Ba", "4e", 0.3707, 0.7029, 0.4818], ["Pd", "4e", 0.0518, 0.6658, 0.0159], ["As", "4e", 0.4181, 0.0531, 0.2698]], "relaxed_in": "r²SCAN+rVV10", "starting_structure": "a calculated one from the Alexandria database"}, "values": {"mean_charges_e": {"Ba": 1.11, "Pd": -1.46, "As": -1.87}, "charges_of_unlike_sites_e": {"Ba1": 1.02, "Ba2": 1.12, "Ba3": 1.2}, "mean_basin_volumes_Å3": {"Ba": 32.5, "Pd": 39.6, "As": 43.6}}, "ground_state": {"method": "r²SCAN+rVV10", "program": "our DFT code", "energy_above_hull_meV_per_atom": 39, "magnetic_order": "ferromagnetic", "kind_of_order_is_decided_in_this_method": false}, "notes_on_the_results": {"notes": ["The remaining notes are on the crystal's structure and ground state.", "The magnetic order is undecided, since a rougher run with opposed spins, which are slight within the atomic spheres, ended near or below parallel spins and wasn't followed up. DFT often gives a metal weak moments that the real one lacks, so this one's may not be real."]}, "run_times": {"this_property": ["Our DFT code, r²SCAN+rVV10 single point with Bader charges (20 atoms, 120 k-points, spin-polarised): 6.2 min on 16 vCPUs (Intel Xeon)."]}}